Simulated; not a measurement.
{"formula": "La3Au3Bi4", "space_group": "I-43d", "property": "point defect", "of": {"defect": "C on Bi's site"}, "method": {"name": "HSE06 supercell at one k-point, with the atoms held where r²SCAN+rVV10 left them after a search in PBEsol, and corrected for its size", "program": "VASP 6.6.1, with our DFT code for the band gap and the permittivities, and pydefect 0.10.1 for the correction"}, "notes": ["Charges from +1 to −1 were calculated, in a supercell of 60 atoms whose images lie 10.3 Å apart. There, at one mean-value k-point, away from Γ, VASP relaxed ten defect structures with PBEsol, and then, with r²SCAN+rVV10, the best at each charge that the defect held. A relaxation stops, often at its first step in the second functional, once it is predicted to gain under 4 meV more in the first or 8 meV in the second, and that gain is counted. One that runs out of steps may have up to 50 meV left. The size correction (after Kumagai and Oba) uses a static permittivity of 34.", "Only the nearest neighbours are listed, so longer bonds may be left out.", "The remaining notes are on the crystal's structure and ground state.", "The ground state's band edges weren't searched for again with spin–orbit coupling, so its gap with that may be too wide. The ground state's two gaps alone don't show whether spin–orbit coupling has inverted the bands.", "Without spin–orbit coupling, the gap in r²SCAN+rVV10 of a compound of Pb, Bi or Po can be far wider than the real one, as it is in PbTe and Bi₂Te₃.", "With spin–orbit coupling a gap in r²SCAN+rVV10 is usually too narrow, unless the bands are inverted, so it needn't be nearer the real one than the gap without."], "caution": "Some of these results are doubtful; see the notes after them.", "structure": {"cell": {"a": 10.334}, "sites": [["La", "12a", 0.375, 0, 0.25], ["Au", "12b", 0.875, 0, 0.25], ["Bi", "16c", 0.0874, 0.0874, 0.0874]], "relaxed_in": "r²SCAN+rVV10", "starting_structure": "a calculated one from the Materials Project"}, "values": {"host_band_gap_eV": 0.77}, "ground_state": {"method": "r²SCAN+rVV10", "program": "our DFT code", "energy_above_hull_meV_per_atom": 0, "magnetic_order": "none"}, "notes_on_the_results": {"notes": ["VASP then ran HSE06 on three of the defect's structures and on the perfect cell, with the atoms held. Those are the states that were stable in r²SCAN or might become so, and the hybrid hasn't tested any other charge. The valence-band top is the perfect cell's highest level, moved by r²SCAN's step from its k-point to the true top, and the gap of 0.8 eV is HSE06's by our DFT code. These values leave out spin–orbit coupling, which narrows the ground state's gap by 0.20 eV.", "A carrier is widely spread in the hybrid. In so small a cell its exchange with itself and the size correction then make its level too deep, so that isn't settled.", "As the Fermi level rises through the gap, the defect's charge seems to go from +1 to −1. (+1/−1) isn't settled, and came out 0.32 eV above the valence-band top and 0.45 eV below the conduction-band bottom. It takes more than one electron at once, but there the charge 0 lies 0.01 eV higher, so near that a negative U isn't shown.", "Counting from the valence-band top, the study from r²SCAN+rVV10's energies, in the same gap, has (+1/0) at 0.18 eV; (0/−1) at 0.20 eV.", "At a charge of −1, it has 3 Au at 1.96 to 3.07 Å and 3 La at 2.54 to 3.78 Å, where Bi had 3 Au at 2.91 Å and 6 La at 3.53 to 3.62 Å (of which 3 La are now 4.07 to 4.48 Å away), and lies 1.3 Å off the site, and one Au atom has moved 2.4 Å towards the defect's site. At a charge of +1, it has 3 Au at 2.01 to 3.08 Å and 2 La at 2.58 to 2.62 Å, where Bi had 3 Au at 2.91 Å and 6 La at 3.53 to 3.62 Å (of which 4 La are now 4.06 to 4.64 Å away), and lies 1.5 Å off the site, and one Au atom has moved 2.6 Å towards the defect's site.", "At a charge of +1 a carrier has a wide orbital, which in so small a cell gains up to 0.08 eV too much by exchange with itself, so it may be bound that much less.", "Much of the conduction-band bottom lies on La, whose 4f levels r²SCAN+rVV10 misplaces, so the defect's levels are less sure than usual."], "on_the_method": {"known_error": "Only two deep acceptors' levels were checked, which were 0.06 and 0.13 eV deeper than measured."}}, "run_times": {"this_property": ["Our DFT code, r²SCAN single point, 2 runs (20 atoms): 20 s (3×3×3 k-mesh) and 44 s (5×5×5 k-mesh) on 4 vCPUs (AMD EPYC).", "Our DFT code, r²SCAN single point with band energies, 2 runs (20 atoms, 4×4×4 k-mesh): 18 s (bands at 20 k-points) and 32 s (bands at 28 k-points) on 16 vCPUs (AMD EPYC).", "Our DFT code, r²SCAN single point with band energies (20 atoms, 4×4×4 k-mesh, bands at 12 k-points): 56 s on 4 vCPUs (AMD EPYC).", "Our DFT code, HSE06 single point with band energies (20 atoms, 3×3×3 k-mesh, bands at 3 k-points): 4.8 min on 16 vCPUs (AMD EPYC).", "Our DFT code, r²SCAN single point with band energies (20 atoms, 32 k-points, bands at 4 k-points): 32 s on 4 vCPUs (AMD EPYC).", "Our DFT code, r²SCAN DFPT Γ-point phonons, permittivity and Born charges with their ground state (20 atoms, 5×5×5 k-mesh, further k-points of its own for the field's response): 5.3 min on 16 vCPUs (AMD EPYC).", "pydefect, finite-size charge corrections, 11 runs: 2 to 4 s each on 4 vCPUs, summing to 28 s.", "Its runs, timed or not, include those on the perfect crystal, and the semilocal search for the defect's structures."]}}